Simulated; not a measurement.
{"material": "amorphous As₂₄Se₆₈Te₈", "nominal_atomic_percent": {"As": 24.0, "Se": 68.0, "Te": 8.0}, "how_its_cells_were_made": "A learned potential (a NEP) cooled 6 melts of about 100 atoms (starting temperature 1200 K) at 0.7 K/ps, under 0.3 GPa, and another, PET-MAD, annealed them. VASP, in r²SCAN+rVV10 without spin, then relaxed each glass's atoms and volume at 0 K. The melts were cooled under a load, which was chosen to bring six trial glasses near their measured densities. So fast a quench leaves more disorder than a real glass has, and the composition may really crystallise or unmix.", "cell": "Number 2 of 6. One cell's values scatter about the glass's.", "atoms_in_the_cell": {"As": 24, "Se": 68, "Te": 8}, "structure": {"method": "A learned potential's quench, last relaxed in r²SCAN+rVV10 by our DFT code.", "cubic_cell_side_angstrom": 14.513, "positions_angstrom": {"As": [[1.56, 10.78, 14.05], [4.46, 9.45, 0.47], [8.43, 2.92, 5.79], [2.93, 1.79, 13.35], [8.75, 5.78, 8.12], [2.4, 13.18, 1.68], [11.64, 7.6, 7.05], [6.55, 2.24, 2.48], [7.43, 9.68, 6.65], [0.08, 6.42, 13.12], [9.72, 10.91, 9.85], [11.11, 5.68, 2.8], [4.39, 7.72, 4.88], [5.11, 12.03, 7.44], [6.69, 1.58, 13.26], [3.71, 4.04, 11.03], [2.59, 10.4, 4.48], [12.75, 3.52, 12.43], [6.67, 9.8, 12.57], [12.13, 13.14, 9.44], [0.22, 5.73, 2.99], [11.44, 2.11, 3.77], [4.67, 12.61, 10.96], [6.81, 4.97, 11.72]], "Se": [[1.07, 11.12, 1.88], [10.82, 0.15, 2.47], [9.82, 3.63, 2.83], [3.29, 9.14, 6.48], [7.66, 14.3, 11.84], [11.87, 13.91, 11.78], [14.2, 9.22, 5.73], [8.77, 11.5, 3.69], [8.47, 3.32, 8.16], [1.78, 13.21, 13.83], [13.69, 6.33, 6.29], [5.62, 11.38, 14.07], [5.92, 3.35, 10.23], [13.45, 2.1, 10.56], [4.87, 8.2, 12.96], [14.44, 12.65, 5.04], [2.8, 8.4, 3.18], [13.82, 10.15, 13.27], [0.38, 1.79, 1.25], [0.49, 4.04, 13.16], [9.9, 6.67, 0.89], [4.19, 1.91, 1.93], [4.67, 11.58, 3.99], [4.76, 0.28, 13.81], [11.85, 9.23, 5.28], [12.82, 14.1, 5.86], [3.35, 2.36, 4.16], [0.19, 11.21, 6.91], [9.81, 13.05, 8.76], [5.13, 13.89, 8.95], [12.02, 11.27, 1.99], [10.6, 12.09, 12.57], [6.43, 6.71, 2.33], [2.62, 11.41, 10.31], [7.02, 0.34, 3.87], [7.8, 5.7, 0.66], [1.67, 7.08, 11.39], [8.63, 9.27, 4.57], [9.25, 4.87, 11.5], [12.98, 5.02, 1.44], [12.89, 4.2, 5.45], [6.91, 6.36, 6.69], [9.67, 11.08, 1.6], [6.67, 7.09, 10.4], [4.1, 3.87, 13.47], [8.57, 12.89, 13.49], [2.73, 1.87, 10.91], [7.82, 0.99, 0.82], [6.48, 8.97, 1.79], [6.64, 1.29, 5.99], [9.27, 9.12, 8.12], [0.84, 0.15, 2.88], [1.5, 14.08, 7.97], [0.46, 3.75, 4.41], [3.24, 5.83, 5.84], [12.14, 10.75, 9.74], [10.27, 1.38, 5.77], [6.13, 10.76, 10.41], [4.6, 3.92, 5.42], [7.42, 12.1, 6.68], [12.46, 5.55, 11.23], [13.55, 0.56, 14.27], [4.06, 13.2, 5.59], [1.96, 7.01, 0.17], [9.75, 2.57, 11.3], [10.12, 5.96, 6.11], [0.44, 7.3, 9.42], [2.13, 5.19, 1.63]], "Te": [[0.93, 13.3, 10.42], [5.06, 6.6, 8.51], [11.15, 1.27, 0.24], [14.45, 1.36, 7.15], [14.11, 4.84, 8.99], [11.18, 2.43, 9.17], [12.95, 9.18, 0.92], [1.92, 3.67, 8.21]]}}, "density": {"method": "The volume that VASP's r²SCAN+rVV10 gave after the learned potential's quench.", "known_error": "It was about 4% under the measured density in 32 chalcogenide glasses and films.", "g_per_cm3": 4.45}, "thermal_conductivity": {"method": "Calculated by the harmonic theory of Allen and Feldman, in r²SCAN+rVV10 without spin, by our plane-wave PAW DFT code. That relaxed the cell's atoms again at its volume, to 0.003 eV/Å, and found its force constants by perturbation theory, at 300 eV and Γ. They were interpolated to 4×4×4 wavevectors, with the long-ranged forces of the Born charges. A mode's diffusivity sums its couplings to the others by the heat flux, and we gave that sum's delta function a Gaussian's standard deviation of 0.35 meV, which is four spacings of the lower half of the modes. The modes have Bose–Einstein statistics, and the structure is frozen at every temperature. Anharmonicity, the long free paths of sound waves, any electrons' heat and a film's interfaces are left out.", "known_error": "It usually reads low, and it failed its check on changes. For about 35 chalcogenide glasses and films at room temperature, it gave a median of about 0.75 of the measured value, and 0.6 to 1.15 for eight in ten. Most bulk selenides read about 0.7, as did Ge₂Sb₂Te₅, the best-measured film, while one laboratory's films and two Te-rich glasses mostly read high. It followed the changes among bulk Ge–Ga–Se glasses, but among like tellurides it did worse than assuming none. Other temperatures are unchecked, and many such glasses soften or crystallise below 600 K.", "cautions": ["Some of these results are doubtful; see the notes after them."], "at_300_k_w_per_m_k": 0.135, "along_x_y_and_z_at_300_k_w_per_m_k": [0.138, 0.119, 0.147], "by_temperature_w_per_m_k": {"100 K": 0.123, "150 K": 0.129, "200 K": 0.132, "250 K": 0.134, "300 K": 0.135, "400 K": 0.135, "500 K": 0.136, "600 K": 0.136}, "notes_on_the_results": {"cautions": ["In this cell, some interpolated modes away from Γ are imaginary, and are left out."]}}, "dielectric_response": {"method": "Perturbation theory in r²SCAN+rVV10 by our DFT code, on one shifted k-point, with the ions' part from the harmonic modes at Γ. One soft mode can dominate that part in a cell.", "known_error": "These weren't checked against measurements, and defect levels in a quenched cell's gap can inflate them. In 99 chalcogenide cells the electronic constant was a median 6% above that of a method in VASP, and the static one 9%.", "electronic_dielectric_constant": 8.85, "static_dielectric_constant": 14.7, "mean_born_charges_e": {"As": 1.75, "Se": -0.73, "Te": 0.99}}, "run_times": ["r²SCAN+rVV10 relaxation, perturbation theory with a field and Allen–Feldman sums in our DFT code (100 atoms): 1,128 s on 16 vCPUs (AMD EPYC)."]}